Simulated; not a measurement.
{"subject": "Diffusion of one Co adatom on Mo(110) with Ru in a quarter of its top layer", "series": ["Adatoms on Mo(110) with Ru in a quarter of its top layer, in which the adatom changes", "Co adatoms on Mo(110), with a solute in a quarter of its top layer, in which the solute changes"], "substrate": "The cell has Mo₆₀Ru₄ and one adatom, in 10.89 × 10.89 Å at 109°, and is 22.2 Å high. It was cut from the bcc crystal (a = 3.143 Å in r²SCAN+rVV10), with close-packed rows along x, and its lowest 32 atoms are held. The added element's arrangement is a chosen model, p(2×2), and wasn't compared with others, such as mixed, clustered or misfitted ones. The clean slab was relaxed in each semilocal method, also from one random shake, which found nothing lower by over 0.02 eV. No other reconstruction was tried, whatever the real face does.", "method": {"r²SCAN+rVV10": "Plane-wave PAW in the DFT code, with a cutoff of 510 eV (the middle of a smooth one), 3 × 3 k-points centred on Γ, Gaussian smearing of 0.15 eV extrapolated to zero, and a dipole correction. Spin is collinear, with a free moment. Each site and saddle is converged to 0.03 eV/Å on DFT's own forces, and each saddle's DFT curvature along its path is negative or nearly zero, unless a doubt says otherwise. Forces had an SCF tolerance of 1e-6 eV an atom, which is looser than the default. Each energy had the default, and the program's search for lower electronic states.", "PBEsol": "Converged in the same way at its own lattice constant (-0.4%), with a cutoff of 420 eV. Its points began at r²SCAN+rVV10's, and it had no search of its own for other sites or paths.", "RPBE": "Converged in the same way at its own lattice constant (+1.0%), with a cutoff of 420 eV. r²SCAN+rVV10's points didn't give its barriers, so it had a search of its own, from those paths.", "search": "The learned potential PET-OMat-S v1.0.0, corrected to this case's 20 r²SCAN+rVV10 points, proposed the structures. From 14 unlike places it found 2 sites and traced 5 paths between sites, and 5 exchanges with one surface atom, of which DFT followed the lowest if it came within about 0.6 eV of the hops. Every energy here is DFT's, but which sites a saddle joins, and the stability of each point in other directions, rest on that corrected potential. An exchange that DFT didn't follow can still end far below the adatom's lowest site.", "left_out": "The energies have no zero-point or thermal part, and no spin–orbit coupling. The cell is neutral, and the surface has no defects but those named."}, "known_errors": ["No measurement on a strained, capped, alloyed or partly covered metal was compared. Against 87 measured barriers on flat faces, mostly of metals, r²SCAN+rVV10's median error is 26% (0.08 eV), more often too high than too low, which misses our mark of 20%. Between cases that share an adatom or a substrate and differ by over 0.1 eV, it has the right order in 169 of 186 pairs, with a mean error of 47% of the mean difference. The measurements have errors too, and those of different laboratories sometimes differ severalfold. On the 67 that all three have, the median errors are 25% in r²SCAN+rVV10, 26% in PBEsol and 19% in RPBE.", "Against 26 measured adsorption energies of metal atoms, nearly all on metals, r²SCAN+rVV10's median error is 26% (0.53 eV; always guessing the measured median gives 15%), and it binds too strongly in 21. That misses our mark of 10%.", "A harder search from other starts, begun on another potential, was made for 24 random cases of this sort. It changed none of 31 barriers by over 0.03 eV, and 2 more had a value in only one of the searches. Rearranged structures are only met by chance, and it met one over 0.1 eV below the usual search's lowest in 1 of those cases. In one its lowest site was 1.6 eV (20%) higher.", "In 15 random cases on flat metals, two more layers with a finer k-mesh and more vacuum changed barriers by a mean of 0.01 eV (2% of their mean size) and at most 0.03 eV, and adsorption energies by a mean of 0.04 eV (1% or less of their mean size) and at most 0.14 eV. In 1 case the larger cell gave no barrier. In one more the two cells' lowest sites were unlike structures, 2.8 eV apart.", "In 11 random cases on flat metals, a wider cell changed barriers by a mean of 0.01 eV (3% of their mean size) and at most 0.07 eV, and adsorption energies by a mean of 0.04 eV (1% of their mean size) and at most 0.11 eV. In one more the two cells' lowest sites were unlike structures, 1.1 eV apart."], "meanings": "An adsorption energy is from the clean slab and the free atom, and is negative where the atom binds. A barrier for hopping is the highest saddle on the lowest route that was found from the adatom's lowest site to a copy of it, less that site's energy. A structure counts as rearranged, and not as a site, if an atom of the slab has left its place, or if the adatom lies over 2 Å below where it would touch the slab from above (by covalent radii).", "energies_eV": {"barrier for hopping, in the easiest direction": {"r²SCAN+rVV10": 0.583, "PBEsol": 0.607, "RPBE": 0.51}, "adsorption energy": {"r²SCAN+rVV10": -4.302, "PBEsol": -5.201, "RPBE": -3.915}}, "agreement_between_methods": ["The barrier for hopping spans 0.097 eV among these 3 methods, or 17% of their mean size.", "The adsorption energy spans 1.286 eV among these 3 methods, or 29% of their mean size.", "They agree on the sign of each energy that more than one of them gives."], "rates_per_second": {"about": "At 25, 100, 250 and 400 °C, for crossing one copy of that saddle from the site that its barrier counts from, by transition-state theory with no tunnelling or recrossing. Every method takes r²SCAN+rVV10's prefactors, which treat the adatom alone, on a held slab, as a quantum harmonic oscillator. The prefactors haven't been checked against measurements, and an error of 0.1 eV in a barrier changes a rate 49-fold at 25 °C and 5.6-fold at 400 °C.", "hopping, in the easiest direction": {"prefactor": "3.6e12, 3.5e12, 3.5e12, 3.5e12 (from vibrations of 2.5, 4.5 and 5.2 THz at the site, and 3.4 and 4.8 THz across the saddle)", "r²SCAN+rVV10": "5.0e2, 4.7e4, 8.5e6, 1.5e8", "PBEsol": "2.0e2, 2.2e4, 5.0e6, 1.0e8", "RPBE": "8.5e3, 4.6e5, 4.3e7, 5.3e8", "fastest_over_slowest": "44, 20, 8.6, 5.3"}}, "routes_in_r²SCAN+rVV10": {"barrier for hopping, in the easiest direction": "Routes of this height span the whole plane. On the corrected potential one of them has 2 moves, of 3.0 and 2.5 Å, and advances by (-5.5, 0.0) Å."}, "sites_and_saddles_in_r²SCAN+rVV10": {"lowest site": {"place": "a long bridge (the lattice's own site)", "nearest_neighbours_A": "1 Ru at 2.38, 1 Mo at 2.42, 2 Mo at 2.69", "height_over_the_clean_slab's_outermost_atom_A": 1.6, "most_displaced_atom_of_the_slab": "Ru, by 0.18 Å", "adatom's_Bader_charge_e": -0.15, "adatom's_Hirshfeld_moment_muB": 2.07, "cell's_moment_muB": 2.33, "change_in_the_work_function_eV": -0.14, "atoms_around_the_adatom_A": "Co 0.00 0.00 0.00; Ru -0.96 -1.35 -1.70; Mo 1.03 1.46 -1.64; Mo 1.87 -1.14 -1.56; Mo -1.70 1.39 -1.56; Mo 0.07 0.10 -3.75; Mo 0.07 -3.76 -1.60; Mo -3.57 -1.19 -1.60"}, "saddle of the hop": {"energy_over_the_lowest_site_eV": 0.583, "place": "a short bridge", "nearest_neighbours_A": "1 Mo at 2.38, 1 Mo at 2.41", "height_over_the_clean_slab's_outermost_atom_A": 1.87, "most_displaced_atom_of_the_slab": "Mo, by 0.11 Å", "adatom's_Bader_charge_e": -0.14, "adatom's_Hirshfeld_moment_muB": 1.99, "cell's_moment_muB": 2.0, "change_in_the_work_function_eV": -0.26, "adatom's_rough_share_of_the_motion_along_the_path": 0.96, "atoms_around_the_adatom_A": "Co 0.00 0.00 0.00; Mo 0.49 -1.40 -1.86; Mo -0.48 1.33 -1.95; Mo 2.23 1.16 -1.82; Ru -2.23 -1.28 -1.96; Mo -3.16 1.21 -1.84; Ru 3.24 -1.33 -1.99"}, "other site 1": {"energy_over_the_lowest_site_eV": 0.111, "place": "0.3 Å from a long bridge (the lattice's own site)", "nearest_neighbours_A": "2 Mo at 2.32, 1 Ru at 2.66", "height_over_the_clean_slab's_outermost_atom_A": 1.67, "most_displaced_atom_of_the_slab": "Ru, by 0.08 Å", "adatom's_Bader_charge_e": -0.22, "adatom's_Hirshfeld_moment_muB": 1.7, "cell's_moment_muB": 1.45, "change_in_the_work_function_eV": -0.17, "atoms_around_the_adatom_A": "Co 0.00 0.00 0.00; Mo -0.71 -1.48 -1.63; Mo 1.16 1.17 -1.64; Ru -1.65 1.17 -1.73; Mo 2.01 -1.42 -1.67; Mo 0.19 -0.13 -3.80; Mo -3.42 -1.44 -1.72; Mo 0.22 3.71 -1.72"}}, "in_the_other_searches": {"RPBE": {"lowest site": {"place": "a long bridge (the lattice's own site)", "nearest_neighbours_A": "2 Mo at 2.33, 1 Ru at 2.72", "size_of_the_adatom's_moment_muB": 1.23}, "saddle of the easiest hop": {"place": "a short bridge", "nearest_neighbours_A": "1 Mo at 2.31, 1 Mo at 2.35", "size_of_the_adatom's_moment_muB": 1.43}}}, "clean_surface": {"work_function_eV": {"r²SCAN+rVV10": 4.7, "PBEsol": 4.69, "RPBE": 4.41}, "top_layer's_d_band_centre_from_the_Fermi_level_eV": {"r²SCAN+rVV10": {"Mo": -0.28, "Ru": -1.5}}}, "free_atom": {"moment_muB": {"r²SCAN+rVV10": 3.0, "PBEsol": 3.0, "RPBE": 3.0}}, "notes_on_the_results": {"doubts": ["The methods give the adatom unlike spins at its lowest site, with 2.1 μB in r²SCAN+rVV10, 1.1 μB in PBEsol and 1.2 μB in RPBE."]}, "run_times": ["r²SCAN+rVV10 relaxation of a bulk metal in the DFT code (1 atoms): 9 s on 8 vCPUs (AMD EPYC).", "r²SCAN+rVV10 relaxation of a clean slab (64 atoms): 403 s on 16 vCPUs (AMD EPYC).", "search for sites and paths on the learned potential PET-OMat-S v1.0.0 (65 atoms): 288 s on 8 vCPUs (AMD EPYC).", "r²SCAN+rVV10 single points that steer the search in the DFT code, 5 runs (65 atoms): 13 to 20 s each on one H100.", "search for sites and paths on the learned potential PET-OMat-S v1.0.0, corrected to the DFT points so far, 6 runs (65 atoms): 155 to 319 s each on 8 vCPUs (AMD EPYC, Intel Xeon).", "r²SCAN+rVV10 points that settle a minimum, and its search for lower states, in the DFT code, 2 runs (65 atoms): 46 to 48 s each on one H100.", "r²SCAN+rVV10 points that settle a saddle, and its search for lower states, in the DFT code (65 atoms): 98 s on one H100.", "r²SCAN+rVV10 single point of a clean slab, with the search for lower states, in the DFT code (64 atoms): 33 s on one H100.", "r²SCAN+rVV10 states of a free atom in the DFT code (1 atoms): 152 s on 8 vCPUs (AMD EPYC).", "r²SCAN+rVV10 single points for the adatom's vibrations in the DFT code, 2 runs (65 atoms): 55 to 62 s each on one H100.", "PBEsol relaxation of a bulk metal in the DFT code (1 atoms): 7 s on 8 vCPUs (AMD EPYC).", "PBEsol relaxation of a clean slab, 2 runs (64 atoms): 32 to 279 s each on 16 vCPUs (AMD EPYC).", "PBEsol single point of a clean slab, with the search for lower states, in the DFT code (64 atoms): 290 s on 16 vCPUs (AMD EPYC).", "PBEsol states of a free atom in the DFT code (1 atoms): 26 s on 8 vCPUs (AMD EPYC).", "PBEsol points that settle a minimum, and its search for lower states, in the DFT code, 2 runs (65 atoms): 35 to 36 s each on one H100.", "PBEsol points that settle a saddle, and its search for lower states, in the DFT code (65 atoms): 39 s on one H100.", "RPBE relaxation of a bulk metal in the DFT code (1 atoms): 7 s on 8 vCPUs (AMD EPYC).", "RPBE relaxation of a clean slab, 2 runs (64 atoms): 39 to 290 s each on 16 vCPUs (AMD EPYC).", "RPBE single point of a clean slab, with the search for lower states, in the DFT code (64 atoms): 304 s on 16 vCPUs (AMD EPYC).", "RPBE states of a free atom in the DFT code (1 atoms): 30 s on 8 vCPUs (AMD EPYC).", "RPBE points that settle a minimum, and its search for lower states, in the DFT code, 2 runs (65 atoms): 37 s each on one H100.", "RPBE points that settle a saddle, and its search for lower states, in the DFT code, 2 runs (65 atoms): 49 to 59 s each on one H100.", "RPBE single points that steer the search in the DFT code, 4 runs (65 atoms): 11 to 17 s each on one H100."]}